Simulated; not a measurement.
{"material": "amorphous Zn₀.₈La₀.₂O₁.₁ on monolayer MoSe₂", "family": "amorphous insulators on monolayer channels", "design": {"channel": "MoSe2", "host": "Zn", "guest": "La", "share": 0.2, "nitrogen": 0}, "what": "one periodic stack of amorphous Zn₀.₈La₀.₂O₁.₁ and monolayer MoSe₂, with two interfaces", "formula": "La14Mo12Zn56H8O81Se24", "method": "A stack is periodic, with one perfect trigonal prismatic sheet of 12 formula units between the two faces of a film of the insulator. The film was melted and quenched alone by the learned potential PET-MAD, with every mass set to 25 u, and four hydrogens on each face, which extra anions balance (two H₂O in an oxide). Restraints kept it within 21 Å, the anions apart, and each hydrogen on an anion near its face. That potential, with D3's dispersion, laid the sheet on the film and set the stack's height. Then r²SCAN+rVV10 relaxed its atoms for up to about eight steps at Γ, and r²SCAN at one other k-point lined up the sheet and the film's middle by the potentials at their atoms. The insulator's edges are medians over 6 cells of the glass alone, which PET-MAD quenched and r²SCAN relaxed. They are from PBE0 with 1/ε∞ of exact exchange, in one snapshot of PET-MAD's zero-point and 300 K vibrations. The sheet is cut from the 2H crystal, as r²SCAN+rVV10 relaxes that. Its edges are the free sheet's in HSE06, each moved as spin–orbit coupling moves r²SCAN's. The code is our DFT code, but for the crystal, the spin–orbit shifts and the glass's ε∞, which are VASP's.", "check_against_measurements": {"summary": "This method failed its check, against 20 barriers for holes by photoemission on MoS₂ and WS₂ of one or more layers. A change of insulator was 1.31 eV off (root mean square), where 0.5 was allowed and predicting no change gives 1.28. The values were 1.0 eV off, and the worst, one each of TiO₂ and ZnO, 2.5 eV. Three changes of channel on silica were 0.95 eV off, against 0.57. Six conduction edges by internal photoemission were from 0.4 eV too low to 1.4 eV too high. These figures are from before hydrogen was tethered to the anions in the melt. The channel's gap, which the barrier for electrons subtracts, is unchecked, as are the density, the permittivity and the bonds.", "properties": {}}, "caveats": ["The barriers rest on the dipoles of the film's faces, which the potential and the assumed amount of hydrogen set, and the standard errors leave that out. The potential feels no long-range field, and nothing keeps a film unpolarised. So a stack's barriers are for the film's middle, between faces whose own can differ by 2 eV. An insulator that is grown on a sheet may meet it quite differently, and its screening of the sheet's gap isn't included.", "A stack has a gap if r²SCAN gives it over 0.3 eV at its one k-point. The others are averaged in, and the mean is unsound if they are the majority.", "By our own rule, a cell is partly crystallised if its cations' strongest Bragg peak is over half a perfect crystal's. Glassy ones have 0.15 to 0.4 of it, and some lie between.", "The hybrid's gaps of these glasses can miss those of real films by about 2 eV either way. Silica's is 9.9 eV against a measured 8.9 (Afanas'ev and Stesmans, 2000).", "The quick quench leaves defects in some films, such as molecules of water, or silicon with under four anions."], "this_stack": {"electron_barrier_ev": 0.935, "hole_barrier_ev": 0.904, "r2scan_gap_at_one_k_point_ev": 1.368}, "mean_of_all_stacks": {"electron_barrier_ev": 1.01, "hole_barrier_ev": 0.829, "percent_with_a_gap": 100.0}, "partly_crystallised": false, "strongest_bragg_peak_of_the_cations": 0.334, "closest_pair_across_without_hydrogen": {"atoms": "Se–Zn", "angstrom": 2.6}, "hydrogens_on_no_anion": 0, "oxygens_with_two_or_more_hydrogens": 0, "quench_ps": 16.5, "structure_from_learned_potential": {"lattice_angstrom": [[11.46, 0.0, 0.0], [-5.73, 9.924, 0.0], [0.0, 0.0, 26.465]], "sites_fractional": [["Mo", 0.211, 0.7049, 0.0523], ["Se", 0.8765, 0.3704, 0.9883], ["Se", 0.8773, 0.3704, 0.1145], ["Mo", 0.3777, 0.0364, 0.051], ["Se", 0.0448, 0.7028, 0.9885], ["Se", 0.0436, 0.7044, 0.1141], ["Mo", 0.2128, 0.2056, 0.0506], ["Se", 0.8766, 0.8696, 0.9883], ["Se", 0.8796, 0.8717, 0.112], ["Mo", 0.3796, 0.5378, 0.053], ["Se", 0.0445, 0.2049, 0.9881], ["Se", 0.0469, 0.206, 0.1121], ["Mo", 0.5437, 0.8692, 0.0523], ["Se", 0.2112, 0.5367, 0.9919], ["Se", 0.2095, 0.5368, 0.1148], ["Mo", 0.5444, 0.3711, 0.0519], ["Se", 0.2118, 0.0383, 0.9881], ["Se", 0.2115, 0.0375, 0.1126], ["Mo", 0.7089, 0.7022, 0.0517], ["Se", 0.3793, 0.3729, 0.9888], ["Se", 0.3775, 0.3697, 0.1145], ["Mo", 0.8786, 0.0387, 0.0511], ["Se", 0.543, 0.7029, 0.9894], ["Se", 0.545, 0.7047, 0.1153], ["Mo", 0.7116, 0.2046, 0.0516], ["Se", 0.3777, 0.8688, 0.9893], ["Se", 0.3777, 0.8713, 0.1148], ["Mo", 0.8772, 0.5367, 0.0515], ["Se", 0.5446, 0.2044, 0.9897], ["Se", 0.5442, 0.2028, 0.1133], ["Mo", 0.0455, 0.8702, 0.0504], ["Se", 0.7102, 0.5371, 0.989], ["Se", 0.7113, 0.5369, 0.1141], ["Mo", 0.0425, 0.3699, 0.0515], ["Se", 0.7095, 0.0361, 0.9897], ["Se", 0.712, 0.038, 0.1139], ["La", 0.6453, 0.1338, 0.5222], ["Zn", 0.5736, 0.8666, 0.5904], ["O", 0.7518, 0.0656, 0.8629], ["O", 0.3364, 0.3291, 0.4858], ["O", 0.1541, 0.76, 0.3967], ["O", 0.4804, 0.9268, 0.4572], ["Zn", 0.097, 0.493, 0.8399], ["Zn", 0.7147, 0.44, 0.5199], ["Zn", 0.6487, 0.9628, 0.4237], ["O", 0.3844, 0.7252, 0.6046], ["La", 0.7557, 0.7788, 0.504], ["Zn", 0.9529, 0.1749, 0.835], ["O", 0.4111, 0.5562, 0.6888], ["Zn", 0.3288, 0.2395, 0.3748], ["O", 0.6562, 0.4714, 0.6841], ["Zn", 0.8026, 0.5936, 0.4057], ["Zn", 0.2838, 0.2747, 0.5539], ["La", 0.4479, 0.5569, 0.598], ["Zn", 0.2747, 0.7795, 0.86], ["La", 0.9603, 0.0894, 0.3961], ["Zn", 0.9265, 0.2942, 0.7334], ["Zn", 0.5086, 0.4744, 0.7274], ["Zn", 0.4729, 0.2279, 0.2978], ["O", 0.7079, 0.833, 0.4207], ["Zn", 0.0577, 0.8574, 0.4193], ["Zn", 0.0772, 0.9786, 0.5271], ["O", 0.8083, 0.2329, 0.2664], ["O", 0.935, 0.3319, 0.8455], ["Zn", 0.9417, 0.9367, 0.2058], ["Zn", 0.77, 0.0674, 0.2342], ["Zn", 0.3821, 0.6107, 0.8225], ["O", 0.1743, 0.0991, 0.581], ["Zn", 0.326, 0.9184, 0.5023], ["O", 0.7637, 0.227, 0.6801], ["O", 0.9283, 0.0941, 0.2026], ["O", 0.6501, 0.7633, 0.6253], ["Zn", 0.3244, 0.8567, 0.7594], ["Zn", 0.7013, 0.3523, 0.7192], ["O", 0.4084, 0.9634, 0.6946], ["O", 0.8384, 0.8168, 0.8354], ["La", 0.0649, 0.9089, 0.8376], ["Zn", 0.0932, 0.9206, 0.7192], ["O", 0.0653, 0.3945, 0.465], ["O", 0.9412, 0.6314, 0.6569], ["O", 0.6354, 0.5344, 0.5454], ["O", 0.503, 0.6547, 0.5114], ["Zn", 0.5791, 0.7362, 0.6963], ["Zn", 0.6089, 0.4099, 0.6152], ["Zn", 0.2201, 0.6837, 0.5701], ["O", 0.7809, 0.6026, 0.3327], ["O", 0.0898, 0.6599, 0.8336], ["O", 0.8924, 0.4464, 0.7442], ["O", 0.1331, 0.0401, 0.2315], ["La", 0.6678, 0.8655, 0.8111], ["Zn", 0.374, 0.1421, 0.7504], ["La", 0.0478, 0.6016, 0.4644], ["O", 0.3372, 0.7473, 0.3246], ["O", 0.1004, 0.1376, 0.833], ["O", 0.6476, 0.9174, 0.721], ["La", 0.3681, 0.0793, 0.6217], ["Zn", 0.7738, 0.1183, 0.6228], ["O", 0.5804, 0.548, 0.2314], ["O", 0.7099, 0.9429, 0.5377], ["Zn", 0.4021, 0.3816, 0.2238], ["O", 0.2471, 0.3839, 0.2417], ["O", 0.9697, 0.019, 0.4813], ["O", 0.7934, 0.1263, 0.4558], ["O", 0.8864, 0.2352, 0.5622], ["O", 0.9008, 0.4871, 0.3936], ["Zn", 0.9167, 0.7801, 0.308], ["La", 0.1425, 0.2197, 0.652], ["O", 0.3734, 0.3109, 0.7572], ["O", 0.9733, 0.7389, 0.7568], ["Zn", 0.1346, 0.0493, 0.307], ["O", 0.8739, 0.228, 0.3648], ["La", 0.2993, 0.4981, 0.3242], ["O", 0.4323, 0.182, 0.4157], ["O", 0.0318, 0.143, 0.3048], ["O", 0.2244, 0.4607, 0.7913], ["O", 0.0413, 0.5381, 0.5572], ["O", 0.4975, 0.1664, 0.8732], ["Zn", 0.2382, 0.5189, 0.7192], ["O", 0.2618, 0.7298, 0.4994], ["Zn", 0.701, 0.1534, 0.3288], ["O", 0.7255, 0.34, 0.4668], ["Zn", 0.0673, 0.3797, 0.539], ["O", 0.414, 0.8047, 0.8085], ["O", 0.6355, 0.2849, 0.3372], ["Zn", 0.2297, 0.2914, 0.7983], ["Zn", 0.5078, 0.4974, 0.484], ["Zn", 0.0376, 0.6323, 0.7202], ["O", 0.5838, 0.0383, 0.6054], ["Zn", 0.6623, 0.7486, 0.2499], ["O", 0.3075, 0.0802, 0.3264], ["Zn", 0.6005, 0.5289, 0.3138], ["O", 0.5725, 0.1914, 0.7551], ["O", 0.4215, 0.0972, 0.5312], ["Zn", 0.0265, 0.7718, 0.6098], ["La", 0.8605, 0.451, 0.3076], ["Zn", 0.6931, 0.6233, 0.825], ["O", 0.8861, 0.128, 0.7643], ["O", 0.2221, 0.6835, 0.7147], ["O", 0.4372, 0.2321, 0.2261], ["O", 0.7347, 0.4823, 0.827], ["O", 0.3713, 0.5814, 0.4149], ["La", 0.916, 0.4245, 0.6297], ["O", 0.0342, 0.6991, 0.2861], ["Zn", 0.0984, 0.2119, 0.2321], ["O", 0.2083, 0.3847, 0.58], ["O", 0.6073, 0.5129, 0.4216], ["Zn", 0.985, 0.2799, 0.304], ["O", 0.6549, 0.6602, 0.7473], ["Zn", 0.52, 0.8351, 0.3054], ["Zn", 0.6116, 0.3333, 0.4087], ["O", 0.0758, 0.3766, 0.684], ["O", 0.2336, 0.9633, 0.7742], ["Zn", 0.6006, 0.0604, 0.7085], ["O", 0.4146, 0.3233, 0.6121], ["O", 0.9307, 0.8306, 0.5688], ["O", 0.2158, 0.8413, 0.6038], ["Zn", 0.3419, 0.1582, 0.4786], ["La", 0.7019, 0.2642, 0.8339], ["O", 0.1913, 0.9643, 0.4719], ["Zn", 0.8742, 0.3136, 0.4285], ["O", 0.1907, 0.2807, 0.3876], ["O", 0.7121, 0.3437, 0.5816], ["O", 0.0824, 0.4761, 0.3127], ["Zn", 0.1498, 0.6678, 0.3341], ["Zn", 0.9154, 0.5806, 0.8063], ["Zn", 0.813, 0.677, 0.7098], ["Zn", 0.8854, 0.0991, 0.5176], ["La", 0.3689, 0.95, 0.3795], ["O", 0.9093, 0.7104, 0.459], ["O", 0.6265, 0.8925, 0.2456], ["O", 0.255, 0.9218, 0.887], ["O", 0.227, 0.0847, 0.686], ["Zn", 0.5677, 0.6653, 0.3944], ["O", 0.8425, 0.7832, 0.2443], ["Zn", 0.4136, 0.7223, 0.4688], ["O", 0.0078, 0.9172, 0.359], ["O", 0.9056, 0.0723, 0.642], ["O", 0.2676, 0.6068, 0.8809], ["O", 0.5512, 0.6546, 0.8459], ["O", 0.4294, 0.3726, 0.3184], ["Zn", 0.2345, 0.4024, 0.4442], ["Zn", 0.8471, 0.8825, 0.6223], ["O", 0.9134, 0.8757, 0.6915], ["Zn", 0.8483, 0.9993, 0.7125], ["Zn", 0.3237, 0.7965, 0.658], ["O", 0.5477, 0.6708, 0.3189], ["O", 0.5843, 0.9828, 0.3553], ["H", 0.2175, 0.0572, 0.2169], ["H", 0.0793, 0.7339, 0.2545], ["H", 0.6452, 0.5511, 0.2072], ["H", 0.4964, 0.2311, 0.2003], ["H", 0.342, 0.0063, 0.8841], ["H", 0.4618, 0.2196, 0.8871], ["H", 0.287, 0.5843, 0.9137], ["H", 0.7488, 0.0589, 0.8993]]}, "structure_after_r2scan": {"lattice_angstrom": [[11.46, 0.0, 0.0], [-5.73, 9.924, 0.0], [0.0, 0.0, 26.465]], "sites_fractional": [["Mo", 0.2827, 0.7338, 0.051], ["Se", 0.9512, 0.4009, 0.9877], ["Se", 0.9489, 0.398, 0.1142], ["Mo", 0.4502, 0.066, 0.0493], ["Se", 0.1151, 0.7301, 0.9876], ["Se", 0.1164, 0.7334, 0.1139], ["Mo", 0.283, 0.2328, 0.0499], ["Se", 0.9499, 0.8984, 0.9867], ["Se", 0.9505, 0.9006, 0.1111], ["Mo", 0.4521, 0.5663, 0.0515], ["Se", 0.1172, 0.2348, 0.9867], ["Se", 0.1163, 0.2312, 0.1124], ["Mo", 0.6141, 0.8976, 0.0492], ["Se", 0.2854, 0.5662, 0.9909], ["Se", 0.2836, 0.5666, 0.1142], ["Mo", 0.6161, 0.3989, 0.0505], ["Se", 0.2827, 0.066, 0.9869], ["Se", 0.284, 0.0656, 0.1122], ["Mo", 0.7818, 0.7322, 0.0501], ["Se", 0.4505, 0.4001, 0.9874], ["Se", 0.4484, 0.3976, 0.1136], ["Mo", 0.9503, 0.0672, 0.0491], ["Se", 0.6154, 0.7306, 0.9868], ["Se", 0.6175, 0.735, 0.1136], ["Mo", 0.7835, 0.2337, 0.0501], ["Se", 0.4472, 0.898, 0.9863], ["Se", 0.4506, 0.9007, 0.1129], ["Mo", 0.9498, 0.5656, 0.0513], ["Se", 0.6179, 0.2342, 0.9871], ["Se", 0.6162, 0.2316, 0.1128], ["Mo", 0.1174, 0.8985, 0.0497], ["Se", 0.7834, 0.5656, 0.9878], ["Se", 0.7818, 0.5659, 0.1135], ["Mo", 0.1159, 0.3986, 0.0513], ["Se", 0.7822, 0.0664, 0.987], ["Se", 0.781, 0.0643, 0.1112], ["La", 0.6307, 0.1296, 0.5241], ["Zn", 0.5579, 0.8632, 0.5911], ["O", 0.723, 0.0383, 0.8569], ["O", 0.3215, 0.3251, 0.4853], ["O", 0.1452, 0.7594, 0.3955], ["O", 0.4666, 0.9248, 0.4578], ["Zn", 0.0516, 0.463, 0.8336], ["Zn", 0.6955, 0.4327, 0.5226], ["Zn", 0.6363, 0.9625, 0.4254], ["O", 0.3676, 0.7221, 0.6049], ["La", 0.7415, 0.7746, 0.5044], ["Zn", 0.9202, 0.1464, 0.8281], ["O", 0.3924, 0.5551, 0.6894], ["Zn", 0.3215, 0.2428, 0.3736], ["O", 0.6343, 0.4635, 0.6887], ["Zn", 0.7911, 0.591, 0.4065], ["Zn", 0.2696, 0.2722, 0.5543], ["La", 0.429, 0.5528, 0.5983], ["Zn", 0.2328, 0.7448, 0.8598], ["La", 0.9491, 0.0841, 0.3981], ["Zn", 0.9197, 0.2985, 0.7343], ["Zn", 0.4759, 0.4618, 0.7294], ["Zn", 0.4707, 0.2245, 0.299], ["O", 0.7005, 0.836, 0.4205], ["Zn", 0.0482, 0.8558, 0.4185], ["Zn", 0.0641, 0.975, 0.5276], ["O", 0.8063, 0.2376, 0.2682], ["O", 0.89, 0.2977, 0.8341], ["Zn", 0.9465, 0.953, 0.2066], ["Zn", 0.7793, 0.0757, 0.2361], ["Zn", 0.3357, 0.5684, 0.8227], ["O", 0.1606, 0.0966, 0.5812], ["Zn", 0.3098, 0.9143, 0.504], ["O", 0.7473, 0.2171, 0.6848], ["O", 0.9346, 0.111, 0.1982], ["O", 0.6319, 0.7603, 0.6275], ["Zn", 0.3015, 0.8452, 0.7606], ["Zn", 0.6815, 0.3411, 0.7212], ["O", 0.3912, 0.9557, 0.6966], ["O", 0.7969, 0.7846, 0.8414], ["La", 0.0273, 0.8802, 0.8377], ["Zn", 0.0672, 0.9102, 0.719], ["O", 0.0535, 0.3931, 0.4656], ["O", 0.9224, 0.6286, 0.6566], ["O", 0.6206, 0.5335, 0.5452], ["O", 0.4887, 0.6506, 0.5108], ["Zn", 0.5636, 0.7336, 0.6977], ["Zn", 0.5926, 0.4069, 0.6189], ["Zn", 0.2032, 0.6774, 0.5704], ["O", 0.7784, 0.6072, 0.333], ["O", 0.047, 0.6314, 0.8362], ["O", 0.8755, 0.4433, 0.7418], ["O", 0.1397, 0.0562, 0.2297], ["La", 0.6185, 0.8228, 0.8143], ["Zn", 0.3426, 0.1272, 0.7479], ["La", 0.0349, 0.5997, 0.465], ["O", 0.3325, 0.7469, 0.3232], ["O", 0.0645, 0.1066, 0.8353], ["O", 0.6404, 0.9173, 0.7278], ["La", 0.3491, 0.0755, 0.6215], ["Zn", 0.7589, 0.1151, 0.6254], ["O", 0.5851, 0.555, 0.2332], ["O", 0.6932, 0.9378, 0.5376], ["Zn", 0.4063, 0.3843, 0.2333], ["O", 0.251, 0.3954, 0.241], ["O", 0.9584, 0.0199, 0.4824], ["O", 0.7814, 0.1241, 0.4574], ["O", 0.8697, 0.231, 0.564], ["O", 0.8866, 0.4813, 0.3954], ["Zn", 0.9139, 0.7832, 0.3073], ["La", 0.1179, 0.2128, 0.654], ["O", 0.335, 0.2935, 0.755], ["O", 0.9394, 0.7219, 0.7603], ["Zn", 0.1299, 0.0553, 0.3065], ["O", 0.8685, 0.2243, 0.3665], ["La", 0.2953, 0.5068, 0.3245], ["O", 0.4206, 0.1826, 0.4153], ["O", 0.019, 0.1386, 0.3007], ["O", 0.1814, 0.4356, 0.786], ["O", 0.0237, 0.5343, 0.5572], ["O", 0.457, 0.1381, 0.8826], ["Zn", 0.2159, 0.5151, 0.716], ["O", 0.2481, 0.7271, 0.4999], ["Zn", 0.6971, 0.1532, 0.3301], ["O", 0.7096, 0.3355, 0.4691], ["Zn", 0.0511, 0.3758, 0.5399], ["O", 0.3761, 0.7748, 0.8104], ["O", 0.6314, 0.2857, 0.3388], ["Zn", 0.1719, 0.2539, 0.7895], ["Zn", 0.4931, 0.4928, 0.4833], ["Zn", 0.0169, 0.633, 0.7204], ["O", 0.5687, 0.0342, 0.6073], ["Zn", 0.6625, 0.7532, 0.2517], ["O", 0.3011, 0.0815, 0.3257], ["Zn", 0.5965, 0.532, 0.3168], ["O", 0.5448, 0.1814, 0.7569], ["O", 0.4066, 0.0941, 0.5314], ["Zn", 0.0103, 0.767, 0.6094], ["La", 0.8552, 0.4522, 0.3091], ["Zn", 0.6559, 0.5929, 0.8292], ["O", 0.9535, 0.1548, 0.7515], ["O", 0.1997, 0.6794, 0.7145], ["O", 0.4478, 0.2389, 0.2264], ["O", 0.6975, 0.4528, 0.828], ["O", 0.3612, 0.5811, 0.4145], ["La", 0.8976, 0.4222, 0.6303], ["O", 0.0281, 0.6999, 0.2841], ["Zn", 0.1016, 0.2252, 0.2313], ["O", 0.1942, 0.3814, 0.5796], ["O", 0.5953, 0.5122, 0.4203], ["Zn", 0.9836, 0.2821, 0.3073], ["O", 0.6229, 0.6477, 0.7509], ["Zn", 0.5166, 0.8402, 0.3047], ["Zn", 0.6025, 0.3301, 0.4101], ["O", 0.0574, 0.381, 0.6775], ["O", 0.2039, 0.9462, 0.7738], ["Zn", 0.5816, 0.0518, 0.7098], ["O", 0.3993, 0.3217, 0.6132], ["O", 0.9148, 0.8275, 0.5686], ["O", 0.2001, 0.8379, 0.6024], ["Zn", 0.3296, 0.1563, 0.4785], ["La", 0.6548, 0.2353, 0.8364], ["O", 0.1791, 0.9619, 0.4719], ["Zn", 0.8614, 0.3093, 0.43], ["O", 0.1807, 0.2812, 0.3853], ["O", 0.689, 0.3355, 0.5838], ["O", 0.0771, 0.478, 0.3146], ["Zn", 0.1454, 0.6731, 0.3323], ["Zn", 0.8771, 0.5551, 0.8045], ["Zn", 0.782, 0.6628, 0.7129], ["Zn", 0.8708, 0.0948, 0.52], ["La", 0.3601, 0.9502, 0.3809], ["O", 0.8995, 0.7119, 0.4584], ["O", 0.6318, 0.9014, 0.2468], ["O", 0.2175, 0.8885, 0.8896], ["O", 0.2044, 0.0723, 0.6854], ["Zn", 0.5585, 0.6687, 0.3954], ["O", 0.8457, 0.7974, 0.2433], ["Zn", 0.4, 0.7206, 0.4698], ["O", 0.0028, 0.9213, 0.3584], ["O", 0.8867, 0.0616, 0.6414], ["O", 0.2147, 0.5637, 0.8795], ["O", 0.5026, 0.6106, 0.8485], ["O", 0.4259, 0.3735, 0.3161], ["Zn", 0.2206, 0.3994, 0.4436], ["Zn", 0.8294, 0.8731, 0.6232], ["O", 0.8879, 0.8602, 0.6931], ["Zn", 0.8351, 0.9949, 0.7139], ["Zn", 0.3047, 0.7921, 0.6581], ["O", 0.5449, 0.675, 0.3194], ["O", 0.5748, 0.9837, 0.3559], ["H", 0.222, 0.0651, 0.2159], ["H", 0.0716, 0.7338, 0.252], ["H", 0.6527, 0.556, 0.2111], ["H", 0.5164, 0.2495, 0.2027], ["H", 0.3041, 0.9736, 0.8871], ["H", 0.4075, 0.1859, 0.8842], ["H", 0.2353, 0.5366, 0.9112], ["H", 0.7394, 0.0429, 0.8929]]}, "definitions": "The barrier for holes is the channel's valence edge less the insulator's, and that for electrons is the insulator's conduction edge less the channel's. By our own rule, the glass's valence edge passes over one filled level for every 20 anions, which in oxides usually puts it 0.2 to 0.7 eV under the highest, and with nitrogen can put it further. Its conduction edge passes over up to as many empty levels that are spread over fewer than ten atoms.", "run_times": ["r²SCAN and HSE06 on the channel in our DFT code, 2 runs (3 to 12 atoms): 10 to 58 s each on 16 vCPUs (AMD EPYC).", "melt, quench and vibrations of the glass with PET-MAD, 6 runs (126 atoms): 1,980 to 3,028 s each on 4 vCPUs (AMD EPYC).", "r²SCAN relaxation of the glass in our DFT code, 6 runs (126 atoms): 146 to 790 s each on 16 vCPUs (AMD EPYC).", "levels of the glass in our DFT code, once with HSE06 and twice with dielectric-dependent PBE0, 6 runs (126 atoms): 514 to 876 s each on 16 vCPUs (AMD EPYC).", "melt and quench of the film with PET-MAD, 16 runs (159 atoms): 1,170 to 3,720 s each on 4 vCPUs (AMD EPYC, Intel Xeon).", "relaxation of the sheet on the film with PET-MAD and D3, 16 runs (195 atoms): 300 to 738 s each on 4 vCPUs (AMD EPYC, Intel Xeon).", "r²SCAN+rVV10 relaxation of the stack in our DFT code, 16 runs (195 atoms): 84 to 333 s each on 16 vCPUs (AMD EPYC, Intel Xeon)."]}